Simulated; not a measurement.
{"formula": "Ag4Al3", "space_group": "C2/m", "property": "plasma frequency and Fermi velocity", "method": {"name": "r²SCAN", "program": "The DFT code and BoltzTraP2 26.3.1", "known_error": "In our tests on 28 metals, its plasma frequencies missed the measured ones by 13% in the median and were mostly too high, most of all in the magnets Fe and FeSn, at 1.7 and 2.6 times the measured."}, "notes": ["BoltzTraP2 interpolated the bands from 1326 irreducible k-points. The sums over the Fermi surface are at 300 K, without spin–orbit coupling. The plasma frequency is Drude's, unscreened. All electrons are taken to have one mean free path λ, which isn't calculated. Correlations that make electrons heavier are left out."], "values": {"plasma_frequency_eV": 6.45, "rms_fermi_velocity_1e5_m_per_s": 9.7, "resistivity_times_mean_free_path_1e-16_ohm_m2": 12.2, "lowest_plasma_frequency_eV": 5.9, "highest_plasma_frequency_eV": 6.86, "resistivity_times_mean_free_path_along_best_axis_1e-16_ohm_m2": 10.8, "resistivity_times_mean_free_path_along_worst_axis_1e-16_ohm_m2": 13.9}, "structure": {"cell": {"a": 12.161, "b": 2.884, "c": 7.155, "beta": 113.46}, "sites": [["Ag", "4i", 0.132, 0, 0.4289], ["Ag", "4i", 0.2899, 0, 0.859], ["Al", "2a", 0, 0, 0], ["Al", "4i", 0.4226, 0, 0.2802]], "relaxed_in": "r²SCAN", "starting_structure": "a calculated one from the Alexandria database"}, "ground_state": {"method": "r²SCAN", "program": "dft", "energy_above_hull_meV_per_atom": 22, "magnetic_order": "none"}, "notes_on_the_results": {"notes": ["The plasma frequency is 6.86 eV along b, 6.57 at 8° from [10−1] and 5.90 at 23° from [101], with a root mean square of 6.45. On their own k-mesh, these sums have 0.28 states per eV and atom at the Fermi level.", "The resistivity times λ is 10.8 × 10⁻¹⁶ Ω m² along b, 12.3 along [10−1] and 13.9 at 24° from the normal to the ab plane, with a harmonic mean of 12.2.", "The remaining notes are on the crystal's structure and ground state.", "Another structure of this formula, one from Alexandria in space group Immm, lies 10 meV per atom below the crystal."]}, "run_times": {"this_property": ["r²SCAN single point with band energies, 5 runs (7 atoms, 432 k-points): from 5 s (bands at 205 k-points) to 13 s (bands at 320 k-points) on 16 vCPUs, summing to 48 s.", "BoltzTraP2, band interpolation and Boltzmann transport, 3 runs (7 atoms): from 8 s (3 bands, 205 irreducible k-points) to 13 s (4 bands, 1,326 irreducible k-points) on 4 vCPUs (AMD EPYC), summing to 30 s.", "Together these used 15 vCPU-minutes."]}}